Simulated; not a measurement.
{"formula": "Pb2Y2O7", "space_group": "Fd-3m", "property": "band gap", "method": {"name": "HSE06, without phonons or spin–orbit coupling, but for the values that name the coupling", "program": "dft", "known_error": "In our tests on 150 semiconductors to which it gave 1 to 4 eV, HSE06 missed the measured gap by 0.3 eV on average, and was up to about 1 eV too narrow in ionic ones."}, "notes": ["The change that spin–orbit coupling makes to the gap is from HSE06 made self-consistent with it."], "structure": {"origin_choice": 2, "cell": {"a": 10.664}, "sites": [["Pb", "16c", 0, 0, 0], ["Y", "16d", 0.5, 0.5, 0.5], ["O", "8b", 0.375, 0.375, 0.375], ["O", "48f", 0.3477, 0.125, 0.125]], "relaxed_in": "r²SCAN", "starting_structure": "a calculated one from the Materials Project"}, "values": {"band_gap_eV": 2.32, "gap_type": "direct", "valence_top_at": "Γ", "conduction_bottom_at": "Γ", "least_direct_gap_eV": 2.32, "band_gap_with_spin_orbit_eV": 2.27, "least_direct_gap_with_spin_orbit_eV": 2.27}, "ground_state": {"method": "r²SCAN", "program": "dft", "energy_above_hull_meV_per_atom": 0, "band_gap_eV": 1.52, "band_gap_with_spin_orbit_eV": 1.49, "magnetic_order": "none"}, "run_times": {"this_property": ["HSE06 single point with band energies (22 atoms, 3×3×3 k-mesh, bands at 3 k-points): 24 s on 16 vCPUs (AMD EPYC).", "HSE06 single point (22 atoms, 16 k-points): 7 s on 16 vCPUs (AMD EPYC).", "HSE06+SOC single point (22 atoms, 16 k-points): 2.1 min on 16 vCPUs (AMD EPYC).", "Together these used 41 vCPU-minutes."]}}